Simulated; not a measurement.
{"formula": "MoAl4", "space_group": "Cm", "property": "phonon spectrum", "method": {"name": "harmonic phonons by finite displacements in r²SCAN", "program": "The DFT code for the forces and phonopy 4.13 for the interpolation, with our own scripts for the force constants and sums", "known_error": "In our tests on crystals that r²SCAN makes metals without moments, the entropy at 298 K was typically 2% from the measured one and at worst 13% too low (13 crystals), the highest optical frequency at Γ, without any longitudinal shift, typically 4% and at worst 14% (14), and the zone's boundary wasn't tested."}, "notes": ["The force constants are from frozen waves at 6 distinct wavevectors, on a superlattice that is at least 10 Å across.", "The electrons are smeared by 0.15 eV, which weakens any anomaly that comes from the Fermi surface.", "The sums over the modes are given whether or not the crystal survives to each temperature, and leave out anharmonicity, thermal expansion and the electrons' part.", "The k-points can move a metal's low modes far: in our tests a denser mesh raised one by half in one metal, and made a large imaginary one real in another.", "An instability that the Fermi surface causes between the calculated wavevectors could be missed, as could a weak one to a uniform strain.", "The Debye temperature is that of a Debye spectrum with the same mean frequency, and can lie far from the usual one, which rests on the sound waves.", "The dispersion's lines are in the reciprocal axes of the conventional cell, and run from Γ up to the wave that doubles the primitive cell. A point with * is interpolated, which is least sure for the lowest branches, and can make a real mode imaginary.", "Wavevectors q are in the reciprocal axes of the conventional cell. After ≡ comes the shortest equivalent one."], "structure": {"cell": {"a": 5.239, "b": 17.706, "c": 5.194, "beta": 99.67}, "sites": [["Mo", "2a", 0, 0, 0], ["Mo", "4b", 0.1578, 0.3629, 0.6616], ["Al", "2a", 0.4882, 0, 0.842], ["Al", "2a", 0.8434, 0, 0.4812], ["Al", "4b", 0.1709, 0.1176, 0.7743], ["Al", "4b", 0.2925, 0.2337, 0.4127], ["Al", "4b", 0.3147, 0.3756, 0.1842], ["Al", "4b", 0.3352, 0.0768, 0.3021], ["Al", "4b", 0.4654, 0.2492, 0.9204]], "relaxed_in": "r²SCAN", "starting_structure": "a calculated one from the Materials Project"}, "values": {"has_imaginary_modes": false, "highest_frequency_cm-1": 434, "optical_frequencies_at_gamma_cm-1": [80, 101, 113, 116, 149, 156, 162, 165, 169, 177, 190, 201, 202, 216, 216, 225, 233, 236, 244, 251, 259, 264, 264, 275, 288, 297, 298, 298, 305, 316, 326, 330, 334, 337, 347, 366, 367, 372, 376, 410, 427, 432], "frequencies_at_zone_boundary_cm-1": {"q = (1, 0, 0) ≡ (0, 1, 0)": [62, 69, 73, 85, 93, 109, 125, 134, 136, 155, 159, 175, 175, 182, 199, 208, 210, 218, 222, 235, 239, 246, 248, 251, 265, 267, 271, 283, 289, 298, 310, 316, 319, 324, 328, 339, 344, 346, 361, 366, 372, 373, 409, 426, 434], "q = (1/2, 1/2, 0)": [79, 106, 115, 123, 125, 147, 154, 162, 162, 174, 179, 188, 198, 200, 204, 211, 213, 217, 229, 233, 240, 245, 252, 259, 265, 274, 281, 288, 292, 300, 303, 316, 318, 323, 324, 333, 337, 347, 353, 361, 364, 369, 370, 404, 430], "q = (1, 0, 1/2) ≡ (0, 1, 1/2)": [87, 115, 116, 122, 132, 134, 139, 156, 159, 164, 178, 180, 191, 194, 199, 205, 212, 223, 229, 231, 239, 240, 248, 253, 259, 260, 270, 277, 282, 287, 301, 304, 316, 319, 324, 337, 350, 354, 358, 364, 379, 380, 403, 423, 432], "q = (0, 0, 1/2)": [90, 102, 112, 118, 127, 135, 152, 159, 162, 171, 180, 181, 190, 194, 198, 211, 214, 216, 225, 231, 237, 237, 240, 245, 261, 267, 276, 276, 283, 285, 305, 305, 312, 322, 328, 345, 345, 351, 361, 365, 370, 377, 407, 424, 429], "q = (1/2, 1/2, 1/2)": [105, 140, 145, 152, 159, 162, 170, 179, 179, 184, 187, 191, 198, 206, 211, 214, 220, 224, 227, 228, 233, 239, 242, 247, 253, 258, 268, 272, 286, 289, 311, 314, 317, 324, 326, 335, 337, 349, 353, 358, 367, 369, 377, 407, 425]}, "dispersion_cm-1": {"(ζ, 0, 0)": {"ζ = 0": [0, 0, 0, 80, 101, 113, 116, 149, 156, 162, 165, 169, 177, 189, 201, 202, 216, 216, 225, 233, 236, 244, 251, 259, 264, 264, 275, 288, 297, 298, 298, 305, 315, 326, 330, 334, 337, 347, 366, 367, 372, 376, 410, 427, 432], "ζ = 1/2*": [79, 105, 115, 120, 131, 147, 153, 156, 168, 173, 180, 187, 195, 201, 205, 211, 213, 220, 228, 234, 239, 246, 255, 256, 264, 274, 284, 285, 295, 296, 307, 313, 318, 322, 327, 335, 335, 350, 350, 363, 365, 366, 372, 404, 430], "ζ = 1": [62, 69, 73, 85, 93, 109, 125, 134, 136, 155, 159, 175, 175, 182, 199, 208, 210, 218, 222, 235, 239, 246, 248, 251, 265, 267, 271, 283, 289, 298, 310, 316, 319, 324, 328, 339, 344, 346, 361, 366, 372, 373, 409, 426, 434]}, "(0, ζ, 0)": {"ζ = 0": [0, 0, 0, 80, 101, 113, 116, 149, 156, 162, 165, 169, 177, 189, 201, 202, 216, 216, 225, 233, 236, 244, 251, 259, 264, 264, 275, 288, 297, 298, 298, 305, 315, 326, 330, 334, 337, 347, 366, 367, 372, 376, 410, 427, 432], "ζ = 1/2*": [35, 41, 68, 84, 100, 101, 114, 135, 155, 162, 162, 174, 176, 191, 195, 203, 213, 218, 226, 232, 238, 242, 250, 257, 262, 267, 272, 285, 294, 296, 306, 311, 316, 327, 329, 335, 341, 348, 364, 367, 371, 375, 410, 427, 433], "ζ = 1": [62, 69, 73, 85, 93, 109, 125, 134, 136, 155, 159, 175, 175, 182, 199, 208, 210, 218, 222, 235, 239, 246, 248, 251, 265, 267, 271, 283, 289, 298, 310, 316, 319, 324, 328, 339, 344, 346, 361, 366, 372, 373, 409, 426, 434]}, "(0, 0, ζ)": {"ζ = 0": [0, 0, 0, 80, 101, 113, 116, 149, 156, 162, 165, 169, 177, 189, 201, 202, 216, 216, 225, 233, 236, 244, 251, 259, 264, 264, 275, 288, 297, 298, 298, 305, 315, 326, 330, 334, 337, 347, 366, 367, 372, 376, 410, 427, 432], "ζ = 1/4*": [62, 66, 98, 100, 119, 128, 132, 152, 160, 163, 168, 174, 180, 192, 198, 206, 214, 220, 225, 227, 235, 240, 246, 252, 258, 269, 278, 283, 290, 293, 299, 304, 318, 324, 330, 339, 341, 349, 365, 368, 369, 373, 409, 426, 431], "ζ = 1/2": [90, 102, 112, 118, 127, 135, 152, 159, 162, 171, 180, 181, 190, 194, 198, 211, 214, 216, 225, 231, 237, 237, 240, 245, 261, 267, 276, 276, 283, 285, 305, 305, 312, 322, 328, 345, 345, 351, 361, 365, 370, 377, 407, 424, 429]}}, "density_of_states": {"bin_width_cm-1": 25, "percent_of_modes": [0, 0, 1, 3, 4, 6, 9, 9, 9, 10, 9, 8, 8, 8, 10, 2, 3, 2]}, "mean_frequency_cm-1": 252, "mean_frequency_by_element_cm-1": {"Mo": 204, "Al": 264}, "debye_temperature_of_the_mean_frequency_K": 483, "widest_gap_cm-1": 0, "zero_point_energy_meV_per_atom": 46.8, "vibrational_free_energy_meV_per_atom": {"50 K": 47, "100 K": 45, "200 K": 34, "298 K": 14, "600 K": -87, "1000 K": -280}, "vibrational_entropy_J_per_K_mol_atoms": {"50 K": 0.9, "100 K": 5.1, "200 K": 15.4, "298 K": 23.6, "600 K": 39.8, "1000 K": 52.3}, "isochoric_heat_capacity_J_per_K_mol_atoms": {"50 K": 2.7, "100 K": 10.2, "200 K": 18.9, "298 K": 21.9, "600 K": 24.1, "1000 K": 24.6}, "isochoric_specific_heat_at_298_K_J_per_g_K": 0.536, "mean_on_site_force_constant_N_per_m": {"Mo": 261, "Al": 123}, "rms_displacement_along_one_axis_at_298_K_Å": {"Mo": 0.055, "Al": 0.085}, "rms_displacement_along_one_axis_at_0_K_Å": {"Mo": 0.031, "Al": 0.053}, "rms_displacement_by_axis_at_298_K_Å": {"Mo": {"a": 0.054, "b": 0.057, "c": 0.056}, "Al": {"a": 0.084, "b": 0.083, "c": 0.088}}}, "ground_state": {"method": "r²SCAN", "program": "dft", "energy_above_hull_meV_per_atom": 44, "magnetic_order": "none"}, "notes_on_the_results": {"notes": ["The zone's boundary is listed only where a wave doubles the cell. The softest mode there has 58% of its kinetic energy on Al and 42% on Mo, and moves the atoms mostly along c. Al moves furthest.", "The spectrum has no gap wider than 6 cm⁻¹."]}, "run_times": {"this_property": ["r²SCAN single point, 215 runs: from 12 s (15 atoms, 256 k-points) to 40 s (30 atoms, 128 k-points) on 16 vCPUs, summing to 1.7 h.", "phonopy, phonon spectrum and thermal properties from given force constants (15 atoms): 2 s on 4 vCPUs (AMD EPYC).", "phonopy, phonon density of states from given force constants (15 atoms): 2 s on 4 vCPUs (AMD EPYC).", "phonopy, phonon dispersion from given force constants (15 atoms): 1 s on 4 vCPUs (AMD EPYC).", "Together these used 27 vCPU-hours."]}}